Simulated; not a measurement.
{"formula": "RbAgThS3", "space_group": "Cmcm", "property": "electric field gradients and quadrupole couplings", "method": {"name": "r²SCAN+rVV10", "program": "dft", "known_error": "In our tests on 74 crystals, 83 quadrupole couplings of various elements lay typically 10% from the measured ones, and within 25% four times in five, though small ones can be far off."}, "notes": ["The gradients are for atoms at rest. Vzz is the tensor's principal value of largest size. A coupling is the size of eQVzz/h, for the isotope's tabulated quadrupole moment Q (Stone, IAEA, INDC(NDS)-0833, 2021). A site's number counts its element's sites in the structure's order.", "Spin–orbit coupling is left out, which can move the gradients at and beside Th. In our tests it moved some heavy elements' by next to nothing, and Bi's in Bi₂Se₃ by over half.", "We haven't compared a gradient at Th with measurement, so the known error doesn't cover it.", "The remaining notes are on the crystal's structure and ground state.", "r²SCAN+rVV10 puts Cu's and Ag's filled d levels too high, so such a compound's gap is typically 0.6 to 1.1 eV too narrow, and can close."], "caution": "Some of these results are doubtful; see the notes after them.", "structure": {"cell": {"a": 4.197, "b": 14.301, "c": 10.709}, "sites": [["Rb", "4c", 0, 0.2583, 0.25], ["Ag", "4c", 0, 0.5424, 0.25], ["Th", "4a", 0, 0, 0], ["S", "4c", 0, 0.9378, 0.25], ["S", "8f", 0, 0.3737, 0.5452]], "relaxed_in": "r²SCAN+rVV10", "starting_structure": "a calculated one from the Open Quantum Materials Database"}, "values": {"sites": {"Rb": {"Vzz_1e21_V_per_m2": 1.57, "asymmetry": 0.04, "Vzz_axis": "along a", "isotope": "87Rb", "quadrupole_coupling_size_MHz": 5.06, "highest_NQR_line_MHz": 2.53}, "Ag": {"Vzz_1e21_V_per_m2": -4.08, "asymmetry": 0.19}, "Th": {"Vzz_1e21_V_per_m2": -16.5, "asymmetry": 0.73, "isotope": "229Th", "quadrupole_coupling_size_MHz": 1244, "highest_NQR_line_MHz": 344}, "S1": {"Vzz_1e21_V_per_m2": -3.91, "asymmetry": 0.94, "isotope": "33S", "quadrupole_coupling_size_MHz": 6.57, "highest_NQR_line_MHz": 3.73}, "S2": {"Vzz_1e21_V_per_m2": 6.04, "asymmetry": 0.06, "isotope": "33S", "quadrupole_coupling_size_MHz": 10.1, "highest_NQR_line_MHz": 5.07}}}, "ground_state": {"method": "r²SCAN+rVV10", "program": "dft", "energy_above_hull_meV_per_atom": 0, "magnetic_order": "none"}, "notes_on_the_results": {"notes": ["Where the asymmetry is near 1, Vzz's sign and axis say little."]}, "run_times": {"this_property": ["r²SCAN+rVV10 single point with electric field gradients (12 atoms, 144 k-points): 50 s on 4 vCPUs (Intel Xeon)."]}}